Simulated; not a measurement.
{"formula": "ScNi8In3", "space_group": "P3m1", "property": "relaxed structure and formation energy", "method": {"name": "r²SCAN", "program": "dft", "known_error": "On magnetic metals in our tests, it missed measured formation enthalpies by 0.08 eV per atom and volumes by 2% on average. Its competing phases and elements may have used any of our builds. Put on one zero, their energies agreed within 0.13 meV per atom in nine of ten, but about one magnetic run in fifty ended in another state."}, "notes": ["A learned potential took the relaxation's first steps, and DFT finished it. No distortion of lower symmetry was looked for, except any that an order of spins or orbitals brings, so the crystal may be unstable against one.", "The hull is built from a list of measured and predicted phases of these elements, in the same method. Most of those were relaxed by a learned potential and then loosely by DFT, which in a few left the potential's cell as it was.", "In our tests the cohesive energies of 22 transition metals missed by 0.4 eV per atom on average, and a compound carries its elements' errors in proportion.", "The states at the Fermi level are averaged over about 0.1 eV.", "A label such as Ni1 counts that element's sites, in the structure's order.", "The formation energy is relative to hcp Sc (ferromagnetic in r²SCAN, unlike the real metal; the moments lower that metal by about 40 meV per Sc atom), ferromagnetic fcc Ni and tetragonal In.", "Our list of phases has no other structure of this formula, so none was compared."], "caution": "Some of these results are doubtful; see the notes after them.", "values": {"formation_energy_eV_per_atom": -0.203, "energy_above_hull_meV_per_atom": 72, "cohesive_energy_eV_per_atom": 4.24, "band_gap_eV": 0.0, "states_at_fermi_level_per_eV_per_atom": 0.8, "unenhanced_sommerfeld_coefficient_mJ_per_K2_per_mol_of_atoms": 1.9, "density_g_per_cm3": 8.83, "volume_Å3_per_atom": 13.47, "magnetic_order": "ferromagnetic", "kind_of_order_is_decided_in_this_method": true, "net_moment_μB_per_formula_unit": 1.61, "dimensions_of_bonding": 3, "is_polar": true, "nearest_neighbours_Å": {"Ni–Ni": 2.41, "Ni–In": 2.8, "Sc–Ni": 2.82}, "neighbours": {"Sc": "12 Ni (6 at 2.82 and 6 at 2.86 Å) and 4 In (1 at 2.92 and 3 at 2.99 Å)", "Ni1": "6 Ni at 2.41 Å, 3 In at 2.85 Å and 3 Sc at 2.86 Å [icosahedron]", "Ni2": "6 Ni (3 at 2.41 and 3 at 2.45 Å) and 6 In (3 at 2.85 and 3 at 2.86 Å) [icosahedron]", "Ni3": "6 Ni (1 at 2.41, 2 at 2.43 and 3 at 2.45 Å), 5 In (1 at 2.82 and 4 at 2.85 Å) and 1 Sc at 2.86 Å [icosahedron]", "Ni4": "6 Ni (2 at 2.41, 2 at 2.43 and 2 at 2.45 Å), 4 In (1 at 2.80, 1 at 2.84 and 2 at 2.86 Å) and 2 Sc at 2.82 Å [icosahedron]", "In1": "12 Ni (3 at 2.82, 3 at 2.85 and 6 at 2.86 Å), 1 Sc at 2.92 Å and 3 In at 2.98 Å", "In2": "12 Ni (3 at 2.80 and 9 at 2.85 Å), 1 In at 2.96 Å and 3 Sc at 2.99 Å", "In3": "12 Ni (3 at 2.84, 6 at 2.85 and 3 at 2.86 Å) and 4 In (1 at 2.96 and 3 at 2.98 Å)"}, "lowest_mixture_of_other_formulas": [{"formula": "ScNi4In", "space_group": "F-43m", "share_of_atoms": 0.5, "formation_energy_eV_per_atom": -0.4, "structure_is_from": "the Materials Project"}, {"formula": "NiIn", "space_group": "P6/mmm", "share_of_atoms": 0.333, "formation_energy_eV_per_atom": -0.222, "structure_is_from": "the Materials Project"}, {"formula": "Ni", "share_of_atoms": 0.167}], "energy_above_that_mixture_meV_per_atom": 72}, "structure": {"cell": {"a": 4.873, "c": 7.859}, "sites": [["Sc", "1a", 0, 0, 0], ["Ni", "1b", "1/3", "2/3", 0.0688], ["Ni", "1b", "1/3", "2/3", 0.5717], ["Ni", "3d", 0.166, 0.834, 0.3175], ["Ni", "3d", 0.5007, 0.4993, 0.8201], ["In", "1a", 0, 0, 0.6289], ["In", "1c", "2/3", "1/3", 0.129], ["In", "1c", "2/3", "1/3", 0.5057]], "relaxed_in": "r²SCAN", "before_relaxation": {"source": "a calculated one from the Alexandria database", "space_group": "P3m1", "cell": {"a": 4.923, "c": 7.963}, "sites": [["Sc", "1a", 0, 0, 0], ["Ni", "1b", "1/3", "2/3", 0.0685], ["Ni", "1b", "1/3", "2/3", 0.5713], ["Ni", "3d", 0.1655, 0.8345, 0.3173], ["Ni", "3d", 0.501, 0.499, 0.82], ["In", "1a", 0, 0, 0.63], ["In", "1c", "2/3", "1/3", 0.1278], ["In", "1c", "2/3", "1/3", 0.5059]]}}, "notes_on_the_results": {"notes": ["DFT often gives a metal weak moments that the real one lacks, so this one's may not be real."]}, "run_times": {"relaxation_and_ground_state": ["The learned potential PET-OMat, first guess at the structure, which DFT may not use (12 atoms): 8 s on 4 vCPUs (AMD EPYC).", "r²SCAN single point, 10 runs (12 atoms): from 26 s (75 k-points, spin-polarised) to 1.7 min (700 k-points) on 4 vCPUs (Intel Xeon), summing to 8.5 min.", "r²SCAN single point, 30 runs (spin-polarised): from 12 s (12 atoms, 243 k-points, light settings) to 3.6 min (24 atoms, 144 k-points, light settings) on 16 vCPUs, summing to 20 min.", "r²SCAN relaxation, 2 runs (12 atoms): 30 s (700 k-points, 4 steps) and 40 s (288 k-points, spin-polarised, 5 steps) on 16 vCPUs (Intel Xeon).", "r²SCAN single point, 2 runs (12 atoms, 243 k-points, spin-polarised, light settings): 6.4 to 6.7 min each on 4 vCPUs (Intel Xeon).", "r²SCAN single point, 12 runs (spin-polarised, light settings): from 78 s (24 atoms, 144 k-points) to 10 min (12 atoms, 243 k-points) on 16 vCPUs, summing to 49 min.", "r²SCAN single point with band energies (12 atoms, 700 k-points, bands at 190 k-points, spin-polarised): 37 s on 16 vCPUs (Intel Xeon).", "Together these used 20 vCPU-hours."]}}